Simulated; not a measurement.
{"formula": "AgCuCd2F8", "space_group": "P-1", "property": "refractive index and optical absorption", "method": {"name": "r²SCAN by independent particles, moved to HSE06's gap, without excitons, local fields, phonons or spin–orbit coupling", "program": "dft", "known_error": "We have no test on magnets, and in our tests on 54 other crystals with direct gaps over 1.2 eV, it missed the refractive index measured below the gap by 3% on average."}, "notes": ["The onsets share the error of HSE06's gap. In our tests on 44 magnetic insulators of 3d metals, HSE06 missed the measured gap, mostly an edge of absorption, by 0.7 eV on average, and was usually too wide.", "Coordinates of k are in the reciprocal axes of the conventional cell.", "The remaining notes are on the crystal's structure and ground state.", "r²SCAN can choose the wrong magnetic order, or give one to a crystal that really has none."], "caution": "Some of these results are doubtful; see the notes after them.", "structure": {"cell": {"a": 3.854, "b": 5.303, "c": 7.715, "alpha": 82.69, "beta": 88.85, "gamma": 82.52}, "sites": [["Ag", "1a", 0, 0, 0], ["Cu", "1b", 0, 0, 0.5], ["Cd", "2i", 0.4961, 0.4883, 0.2564], ["F", "2i", 0.053, 0.2728, 0.7765], ["F", "2i", 0.0587, 0.2202, 0.292], ["F", "2i", 0.4117, 0.7614, 0.4723], ["F", "2i", 0.4526, 0.7466, 0.9726]], "relaxed_in": "r²SCAN", "starting_structure": "a calculated one from the Alexandria database"}, "values": {"refractive_index_at_long_wavelengths": 1.64, "electronic_permittivity": 2.71, "refractive_index_at_589_nm": 1.67, "refractive_index_at_589_nm_by_polarisation": {"at 49° from b": 1.57, "at 44° from c": 1.71, "at 42° from b": 1.75}, "birefringence_at_long_wavelengths": 0.156, "birefringence_at_589_nm": 0.181, "abbe_number": 26, "onset_of_direct_absorption_at_1_per_μm_eV": 3.36, "onset_above_band_gap_eV": 0.33, "onset_of_direct_absorption_at_10_per_μm_eV": 5.09, "direct_absorption_at_589_nm_per_μm": 0, "efficiency_of_an_ideal_solar_cell_0.5_μm_thick_by_direct_absorption_percent": 1.5}, "ground_state": {"method": "r²SCAN", "program": "dft", "energy_above_hull_meV_per_atom": 32, "magnetic_order": "ferrimagnetic", "kind_of_order_is_decided_in_this_method": false}, "notes_on_the_results": {"notes": ["Every transition is moved up by 1.96 eV, which makes the least direct gap 3.36 eV, as in HSE06. The band gap in HSE06 is 3.04 eV, and without a phonon or the flip of a spin nothing is absorbed between the two.", "The transition across r²SCAN's least direct gap, at a point near k = (0.4, −0.24, 0.08), is weak: its Kane energy 2|p|²/m is 0.04 eV, as a mean over polarisations. No transition at that point up to 3.0 eV higher has a mean Kane energy of 1 eV.", "The polarisations' onsets lie close together: their spread, from where one reaches 1 per μm to where all do, is 0.04 eV.", "Up to 10 eV, the mean ε₂, smoothed by 0.1 eV, has 5 peaks, of which the lowest in energy and the most prominent are 0.45 at 3.4 eV, 0.42 at 4.4 eV, 1.5 at 6.2 eV and 1.2 at 7.9 eV.", "The mean indices, the absorption, its onsets and the efficiency are from n and k averaged over the three principal polarisations, whose permittivities are the eigenvalues of the complex tensor. The electronic permittivity is the mean of those eigenvalues in the static limit, and so needn't be the mean index squared.", "Sunlight (AM1.5G) offers 1.7 mA/cm² above the band gap of 3.04 eV, of which a film 500 nm thick on a mirror, with no reflection at its front, absorbs 0.6 by direct transitions. With only the radiative loss of a perfect absorber with that gap, a film's efficiency would be 1.5%. That is as uncertain as the absorption near the edge.", "The shift exceeds the gap that it corrects, so the strength of the absorption near the edge is uncertain. Where that absorption is strong, the index is uncertain too, even at long wavelengths. In a magnet one shift for all transitions is crude, and those within an ion's own shell, which colour many such crystals, are missing.", "The remaining notes are on the crystal's structure and ground state.", "Without a U, the gap in r²SCAN of a compound with moments on an open d shell can be several times too narrow."]}, "run_times": {"this_property": ["HSE06 single point with band energies (12 atoms, 64 k-points, bands at 1 k-point, spin-polarised): 72 s on 16 vCPUs (Intel Xeon).", "r²SCAN single point with independent-particle optics (12 atoms, 280 k-points, 102 bands, k·p interpolation between the k-points, spin-polarised): 69 s on 16 vCPUs (Intel Xeon).", "r²SCAN single point with independent-particle optics (12 atoms, 280 k-points, 1 k-point for the optics, 16 empty bands, spin-polarised): 63 s on 16 vCPUs (Intel Xeon).", "Together these used 54 vCPU-minutes."]}}